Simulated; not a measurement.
{"formula": "C18H16CdN14O2", "space_group": "P-1", "property": "surface energy and band edges", "of": {"face": "(1 0 -1)", "termination": "2 H, with C at 0.62 Å beneath it as cut"}, "method": {"name": "r²SCAN+rVV10 on a slab, with HSE06 for the band edges that are marked so", "program": "dft", "known_error": "In our tests on ten faces, ionisation energies were on average 0.4 eV off in HSE06 and 0.8 in r²SCAN, and up to 1.1 and 1.7 too low (MgO), and seven faces' affinities 0.3 and 0.4 eV off on average, and up to 0.9 and 1.2; the surface energy is untested."}, "notes": ["Layers, chains or molecules can stay where the learned potential left them, with forces under the limit, so the outer atoms' moves are unsure.", "The cut breaks only hydrogen bonds, 2.5 H···N (1.84 Å) per nm², for the two new faces together.", "The slab is bare and stoichiometric. A learned potential (PET-OMat) chose its cut and starting positions, from which r²SCAN+rVV10 relaxed it, with its middle held. A reconstruction may have been missed.", "The remaining notes are on the crystal's structure and ground state.", "The gap in r²SCAN+rVV10 is typically 20 to 30% too narrow, by our tests."], "caution": "Some of these results are doubtful; see the notes after them.", "structure": {"cell": {"a": 7.57, "b": 7.835, "c": 8.785, "alpha": 99.75, "beta": 94.99, "gamma": 108.7}, "sites": [["Cd", "1a", 0, 0, 0], ["C", "2i", 0.1252, 0.3573, 0.2963], ["C", "2i", 0.152, 0.2307, 0.4937], ["C", "2i", 0.2632, 0.7318, 0.5141], ["C", "2i", 0.2864, 0.5732, 0.5499], ["C", "2i", 0.3639, 0.901, 0.6111], ["C", "2i", 0.4095, 0.5831, 0.681], ["C", "2i", 0.397, 0.9081, 0.1597], ["C", "2i", 0.4891, 0.9138, 0.7427], ["C", "2i", 0.5089, 0.7527, 0.7767], ["O", "2i", 0.2019, 0.2476, 0.9003], ["N", "2i", 0.0594, 0.1779, 0.2473], ["N", "2i", 0.0759, 0.0969, 0.3718], ["N", "2i", 0.1722, 0.6951, 0.0025], ["N", "2i", 0.1878, 0.398, 0.4522], ["N", "2i", 0.234, 0.8749, 0.0664], ["N", "2i", 0.2927, 0.6227, 0.0533], ["N", "2i", 0.4364, 0.7525, 0.153], ["H", "2i", 0.1329, 0.4565, 0.2235], ["H", "2i", 0.1719, 0.2142, 0.6129], ["H", "2i", 0.1683, 0.7253, 0.4118], ["H", "2i", 0.2277, 0.3755, 0.9556], ["H", "2i", 0.3251, 0.2445, 0.8747], ["H", "2i", 0.3476, 1.0244, 0.5823], ["H", "2i", 0.4304, 0.4602, 0.7077], ["H", "2i", 0.3964, 0.24, 0.1212]], "relaxed_in": "r²SCAN+rVV10", "starting_structure": "a measured one from the Crystallography Open Database", "slab": {"atoms": 153, "thickness_A": 17.7, "surface_cell": {"a": 7.83, "b": 11.09, "gamma": 69.3}}}, "values": {"surface_energy_J_per_m2": 0.16, "ionisation_energy_eV": 6.26, "electron_affinity_eV": 2.7, "ionisation_energy_hse06_eV": 6.63, "electron_affinity_hse06_eV": 2.33, "gap_at_face_eV": 3.55, "tensile_surface_stress_averaged_over_directions_N_per_m": 0.3, "outer_atoms_move_out_from_slab_middle_A": {"H": {"least": -0.55, "greatest": -0.01}}}, "ground_state": {"method": "r²SCAN+rVV10", "program": "dft", "energy_above_hull_meV_per_atom": 238, "magnetic_order": "none"}, "notes_on_the_results": {"notes": ["Relaxing moves H atoms by up to 1.4 Å, so the values are of a face that has rearranged, and may no longer end as it was cut."]}, "run_times": {"this_property": ["The learned potential PET-OMat, first guess at the structure, which DFT may not use (51 atoms): 26 s on 4 vCPUs (AMD EPYC).", "The learned potential PET-OMat, screening and relaxations of candidate slabs, 5 runs: from 12 s (at most 128 atoms) to 13 min (at most 200 atoms, 7 faces) on 16 vCPUs, summing to 31 min.", "r²SCAN+rVV10 relaxation in a fixed cell, 6 runs (cell with vacuum): from 50 s (153 atoms, 6 k-points, 10 steps) to 3.2 min (102 atoms, 6 k-points, 14 steps) on 16 vCPUs, summing to 9.4 min.", "r²SCAN+rVV10 single point, 12 runs: from 6 s (51 atoms, 30 k-points) to 1.9 min (255 atoms, 6 k-points, cell with vacuum) on 16 vCPUs, summing to 7.0 min.", "r²SCAN+rVV10 single point with band energies, 5 runs: from 6 s (51 atoms, 12 k-points, bands at 1 k-point) to 4.7 min (255 atoms, 6 k-points, bands at 17 k-points, cell with vacuum) on 16 vCPUs, summing to 7.5 min.", "HSE06 single point with band energies (51 atoms, 12 k-points, bands at 3 k-points): 49 s on 16 vCPUs (Intel Xeon).", "HSE06 single point, 3 runs (cell with vacuum): from 1.8 min (102 atoms, 4 k-points) to 2.8 min (153 atoms, 2 k-points) on 16 vCPUs (Intel Xeon), summing to 7.2 min.", "Together these used 17 vCPU-hours.", "These runs were for 3 cuts of its faces together."]}}